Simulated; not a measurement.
{"formula": "C6H12Cl6N8O2P6", "space_group": "P-1", "property": "band gap", "method": {"name": "HSE06, without phonons or spin–orbit coupling, but for the values that name the coupling", "program": "dft", "known_error": "In our tests on crystals of molecules or rare-gas atoms, HSE06's gap was 2 to 4.6 eV narrower than our G₀W₀'s and 3.8 narrower than one measured band gap, though 0.3 above one edge of absorption."}, "notes": ["HSE06's band edges were sought on its k-mesh, at points where the ground state's bands lie at or near their edges, and where its own levels pointed to a narrower gap. So a place that symmetry doesn't fix is usually taken from those bands, and is only rough.", "Coordinates of k are in the reciprocal axes of the conventional cell."], "structure": {"cell": {"a": 8.016, "b": 8.458, "c": 9.208, "alpha": 104.46, "beta": 100.44, "gamma": 116.2}, "sites": [["C", "2i", 0.0428, 0.2194, 0.4243], ["C", "2i", 0.1095, 0.8701, 0.7412], ["C", "2i", 0.2437, 0.788, 0.748], ["H", "2i", 0.0729, 0.118, 0.4588], ["H", "2i", 0.0319, 0.8421, 0.8257], ["H", "2i", 0.1805, 0.3378, 0.4326], ["H", "2i", 0.1607, 0.6339, 0.711], ["H", "2i", 0.2004, 0.0241, 0.7778], ["H", "2i", 0.3461, 0.8462, 0.8685], ["P", "2i", 0.2337, 0.7775, 0.4505], ["P", "2i", 0.3261, 0.6248, 0.1951], ["P", "2i", 0.4036, 0.9902, 0.2764], ["O", "2i", 0.0171, 0.6926, 0.4533], ["N", "2i", 0.2361, 0.6054, 0.3323], ["N", "2i", 0.3054, 0.9648, 0.4092], ["N", "2i", 0.361, 0.8379, 0.6406], ["N", "2i", 0.3817, 0.8068, 0.1514], ["Cl", "2i", 0.1414, 0.3909, 0.9968], ["Cl", "2i", 0.2864, 0.0979, 0.1444], ["Cl", "2i", 0.4355, 0.4057, 0.7602]], "relaxed_in": "r²SCAN+rVV10", "starting_structure": "a measured one from the Crystallography Open Database"}, "values": {"band_gap_eV": 5.52, "gap_type": "indirect", "valence_top_at": "zone-boundary point k = (0, 0, 0.5)", "conduction_bottom_at": "near k = (0.23, 0.43, −0.24)", "least_direct_gap_eV": 5.56, "least_direct_gap_at": "near k = (−0.25, 0.54, 0.26)", "band_gap_with_spin_orbit_eV": 5.52}, "ground_state": {"method": "r²SCAN+rVV10", "program": "dft", "energy_above_hull_meV_per_atom": 159, "band_gap_eV": 4.49, "magnetic_order": "none"}, "notes_on_the_results": {"notes": ["Spin–orbit coupling doesn't change the gap in r²SCAN on this structure, and so is taken not to change HSE06's."]}, "run_times": {"this_property": ["HSE06 single point with band energies (40 atoms, 18 k-points, bands at 8 k-points): 23 s on 32 vCPUs (AMD EPYC).", "r²SCAN single point, 2 runs (40 atoms): 10 s (3×3×3 k-mesh) and 15 s (100 k-points) on 16 vCPUs (AMD EPYC).", "r²SCAN single point with band energies, 3 runs (40 atoms, 3×3×3 k-mesh): from 10 s (bands at 31 k-points) to 17 s (bands at 107 k-points) on 16 vCPUs, summing to 43 s.", "r²SCAN+SOC single point with band energies (40 atoms, 3×3×3 k-mesh, with a search for the band edges over many further k-points): 17 s on 16 vCPUs (AMD EPYC).", "Together these used 35 vCPU-minutes.", "Of these, the runs added for a study of the band edges with spin–orbit coupling (methods run: r²SCAN, r²SCAN+SOC) used 23 vCPU-minutes.", "A calculation may also rest on runs that weren't added for it."]}}